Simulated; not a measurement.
{"formula": "Ca2Fe2O5", "space_group": "Pnma", "property": "the elastic constants, and the bulk, shear and Young's moduli", "method": {"name": "small strains, starting from the crystal as relaxed in r²SCAN+U (U = 2.5 eV on Fe)", "program": "our DFT code", "run_in": "r²SCAN+U", "as_run": ["Our DFT code strained the relaxed crystal, in r²SCAN+U."], "in_general": "The cell is strained slightly along each independent direction, its atoms are relaxed, and the elastic constants are read from the stresses, in the ground state's own method and magnetic order. The moduli are Hill's means for a dense polycrystal at 0 K. They say how a perfect crystal gives at first, and nothing of when it yields or breaks. Our DFT code, VASP or ABINIT gives the forces and stresses, and our own scripts fit the constants to them. Outside our DFT code they also relax the atoms, and they correct VASP's stress for its cutoff."}, "notes": ["Our DFT code strained the relaxed crystal, in r²SCAN+U."], "structure": {"cell": {"a": 5.449, "b": 14.689, "c": 5.593}, "sites": [["Ca", "8d", 0.0283, 0.1084, 0.4786], ["Fe", "4a", 0, 0, 0], ["Fe", "4c", 0.054, 0.25, 0.9362], ["O", "4c", 0.4002, 0.25, 0.8723], ["O", "8d", 0.0299, 0.6406, 0.9229], ["O", "8d", 0.2284, 0.5179, 0.2715]], "relaxed_in": "r²SCAN+U (U = 2.5 eV on Fe)", "starting_structure": "a measured one from the Crystallography Open Database"}, "values": {"bulk_modulus_in_GPa": 138, "shear_modulus_in_GPa": 60, "Young's_modulus_in_GPa": 158}, "notes_on_the_results": {"notes": ["Elastic constants in GPa (atoms relaxed under strains of about 1%, x along a and y in the plane of a and b): C₁₁ = 211, C₁₂ = 94.5, C₁₃ = 96.1, C₂₂ = 206, C₂₃ = 108, C₃₃ = 227, C₄₄ = 68.6, C₅₅ = 53.3, C₆₆ = 65.5.", "A polycrystal, by Hill's mean: bulk modulus 138 GPa, shear modulus 60.2 GPa, Young's modulus 158 GPa, Poisson's ratio 0.31."]}, "run_times": {"this_calculation": ["Our DFT code, r²SCAN+U relaxation in a fixed cell for the elastic constants, 4 runs (36 atoms, 50 k-points, spin-polarised): from 51 s (1 step) to 8.0 min (6 steps) on 16 vCPUs, summing to 20 min.", "Our DFT code, r²SCAN+U relaxation in a fixed cell for the elastic constants, 3 runs (36 atoms, 50 k-points, spin-polarised, 6 steps): 40 to 43 s each on one H100 GPU, summing to 2.1 min.", "Together these used 5.3 vCPU-hours and 2.1 min of an H100."]}}